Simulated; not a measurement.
{"formula": "RhPd6Pt5", "space_group": "Immm", "property": "magnetic ground state among collinear orders", "method": {"name": "r²SCAN", "program": "dft", "known_error": "On metals with no moment on V to Ni or in an f shell in our tests, it told rightly whether a magnet has a net moment or is an antiferromagnet in 4 of 7, gave moments to 7 of 18 that have no magnetic order, and made weak magnets' moments several times too large. Its competing phases and elements may have used any of our builds. Put on one zero, their energies agreed within 0.13 meV per atom in nine of ten, but about one magnetic run in fifty ended in another state."}, "notes": ["The moments are spins alone, and a site's is that within a sphere whose radius is about 0.4 of its atom's shortest bond.", "A label such as Pd1 counts that element's sites, in the structure's order.", "The values with spin–orbit coupling rest on a further run, with no atom moved and the spins started along c. All the others leave it out.", "The magnetic orders were compared without spin–orbit coupling, which is strong on Rh, and can change which is lowest.", "r²SCAN can give a metal moments that are too large, or that the real one lacks, and can choose the wrong order."], "caution": "Some of these results are doubtful; see the notes after them.", "values": {"magnetic_order": "ferromagnetic", "kind_of_order_is_decided_in_this_method": true, "net_moment_μB_per_formula_unit": 5.35, "magnetisation_T": 0.35, "site_moments_μB": {"Rh": 1.23, "Pd1": 0.41, "Pd2": 0.39, "Pt1": 0.31, "Pt2": 0.37, "Pt3": 0.43}, "spin_polarisation_at_fermi_level_percent": -28, "with_spin_orbit": {"sizes_of_spin_moments_μB": {"Rh": 1.03, "Pd": 0.27, "Pt": 0.25}, "net_spin_moment_μB_per_formula_unit": 3.77}, "without_it_on_the_same_k_points": {"sizes_of_spin_moments_μB": {"Rh": 1.23, "Pd": 0.4, "Pt": {"from": 0.3, "to": 0.43}}, "net_spin_moment_μB_per_formula_unit": 5.32}, "list_of_orders": [{"order": "parallel spins", "energy_meV_per_magnetic_atom": 0}, {"order": "spins opposed in none of the Rh–Rh pairs at 3.90 Å and 1/4 of the Pt3–Pt3 pairs at 4.82 Å (0.3 μB on Pt)", "energy_meV_per_magnetic_atom": 35}, {"order": "spins opposed in none of the Rh–Rh pairs at 3.90 Å and half of the Pt3–Pt3 pairs at 4.82 Å (0.9 μB on Rh and 0.2 μB on Pt)", "energy_meV_per_magnetic_atom": 68}]}, "structure": {"cell": {"a": 3.898, "b": 7.898, "c": 11.705}, "sites": [["Rh", "2a", 0, 0, 0], ["Pd", "4h", 0, 0.2541, 0.5], ["Pd", "8l", 0, 0.2482, 0.1662], ["Pt", "2d", 0.5, 0, 0.5], ["Pt", "4i", 0, 0, 0.3349], ["Pt", "4j", 0.5, 0, 0.1657]], "relaxed_in": "r²SCAN", "starting_structure": "a calculated one from the Alexandria database"}, "ground_state": {"method": "r²SCAN", "program": "dft", "energy_above_hull_meV_per_atom": 21}, "notes_on_the_results": {"notes": ["By their coarse meshes of k-points, the list's energies can be several meV off.", "The polarisation is averaged over about 0.1 eV, and is negative since it favours the minority spin.", "This is the lowest state found from seven collinear starts. The list's distances and energies, per Rh, are from rougher runs with fewer k-points, on the structure relaxed from parallel spins. With the two compared states relaxed and with the full k-points, the best other state of short period (spins opposed in none of the Rh–Rh pairs at 3.90 Å and half of Pt3–Pt3 at 4.82 Å) lies 64 meV per Rh higher. Most of the moment lies outside the spheres of the atoms that count as magnetic, so these energies aren't couplings between those atoms' spins. An order that turns over less often, as with two layers up and two down, or unevenly, as with one spin in four, lies closer to parallel spins, at +39 meV per Rh with the full k-points, but isn't counted as the best other state. The list leaves out further states, from +71 up."]}}